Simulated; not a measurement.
{"property": "binding of a point defect to a dislocation", "host": "Si", "host_structure": "diamond-cubic", "dislocation": "30° Shockley partial", "burgers_vector": "1/6⟨112⟩, 2.22 Å long", "line": "⟨110⟩", "glide_plane": "{111}", "form": "glide set, with its core atoms paired along the line", "defect": "interstitial Ga", "series": ["Interstitials at the 30° Shockley partial in Si, by defect", "Interstitial Ga at the dislocations of Si, by dislocation", "Interstitial Ga at the 30° Shockley partial in diamond-cubic elements, by host"], "definition": "The defect's energy in the perfect crystal less that at its best place found at the core, each over the same cell without it, so that a positive value means attraction. The defect is defined by the atoms added and removed, and may take any shape. The main value has the Fermi level at the middle of each method's own gap, and on each side the charge that HSE06 makes stable there, among those found. The cores' own bands keep their filling.", "cell": "A periodic cell of 576 atoms, 15.4 Å long along the line, has two straight dislocations of opposite sign, joined by a ribbon of intrinsic stacking fault. Each lies 18 Å from the nearest other, and the cell was strained to cancel its mean stress, except along the line. One dislocation takes the defect.", "method": "Plane-wave PAW DFT in our DFT code, at 0 K, with no vibrations or spin–orbit coupling. Every run has a cutoff of 330 eV (the middle of its fade, and below the program's default for many elements) and Gaussian smearing of 0.01 eV. r²SCAN relaxed the structures, at its own lattice. The values in HSE06 and a dielectric-dependent r²SCAN hybrid (8.5% exact exchange, which is 1/ε∞ in r²SCAN) are single points on those. Each supercell's energy follows our DFT code's search for lower electronic states, magnetic ones included. The reference is a perfect supercell of 576 atoms with the same length along the line. Forces are under 0.02 eV/Å, at the k-point (¼, ¼, ¼). Charged cells have Kumagai and Oba's correction, with r²SCAN's static permittivity (a mean of 11.7), and the two cells are aligned by the potential at the atoms farthest from the cores. A charge counts only where our own test finds its carriers bound to the defect, and not spread through the cell or along a core. A carrier that only a hybrid's own relaxation would trap is missed.", "search": "At the core the learned potential PET-MAD made 96 relaxations, from unlike hollows and other places and from random leaps. At each charge of the main search another learned potential relaxed 76 starts. In 72 more in all, the interstitial had changed places with a near atom. DFT relaxed 9 structures: the lowest of those, and at other charges its own lowest. The perfect crystal was searched likewise, with 10 in DFT.", "known_errors": "This kind of calculation missed its small check against measurements. In Si, r²SCAN binds neutral O 44% and neutral B 90% more strongly than measured, and neutral Au 53% more weakly, though measurements average over sites. A weaker check of sites, mostly against images of nitride alloys, passed with 9 of 10: in eight cases in GaN, AlN and diamond (four from one experiment) r²SCAN puts the solute on the observed side of the core, as its size alone would, and in GaN it picks the dislocation that gathers more Al, but not the one that gathers more Mg. Binding energies in other hosts, and the charge levels, are unchecked. In 15 repeats, a cell with 1.8 times the atoms changed r²SCAN's binding by 0.025 eV (3%) on average, and by up to 0.08 eV (20%) for a charged dopant in GaAs. In 5, a longer line changed it by 0.016 eV (1%) on average. In 29 random cases, two searches from different seeds, one twice as wide and neither with exchanges of atoms, gave main values within 0.05 eV in 25. For a vacancy and an interstitial in SiC they differed by 0.6 and 0.7 eV (19 and 66%). In 6 cases the energy at some charge differed by over 0.1 eV, so the other charges and the levels are less sure. On 67 bindings in 14 semiconductors, r²SCAN in VASP differed by 0.024 eV (2%) on average, and at most by 0.18 eV (43%), for Cu in InP. That leaves out five in which VASP ended in another spin state, and those in which it gave no value. In 58 tests of r²SCAN, PBEsol and RPBE on small cells, these settings gave forces within 0.5% of those at 600 eV with the default cores.", "charge": {"at_the_core": 1, "in_the_perfect_crystal": 1}, "binding_energy_eV": {"r²SCAN": 1.44, "HSE06": 1.6, "dielectric-dependent r²SCAN hybrid": 1.48}, "agreement": "All find attraction. They span 0.16 eV, or 11% of their mean size.", "by_charge": {"+3": {"r²SCAN at the core": "leaves holes in a band", "r²SCAN in the perfect crystal": "leaves holes in a band"}, "+1": {"r²SCAN at the core": "10 Si at 2.64–3.21 Å, 0.0 μB", "r²SCAN in the perfect crystal": "10 Si at 2.48–2.79 Å, 0.0 μB", "binding_eV": {"r²SCAN": 1.44, "HSE06": 1.6}}, "0": {"r²SCAN at the core": "11 Si at 2.72–3.39 Å, 1.0 μB", "r²SCAN in the perfect crystal": "leaves electrons in a band"}, "−1": {"r²SCAN at the core": "not calculated", "r²SCAN in the perfect crystal": "5 Si at 2.32–2.64 Å, 0.0 μB, and metastable, as freeing carriers to a band gains 0.50 eV"}, "−3": {"r²SCAN at the core": "not calculated", "r²SCAN in the perfect crystal": "leaves electrons in a band"}}, "charge_levels": {"about": "Transitions between the charges that count, in eV above the perfect crystal's valence edge, so with no shallow, hydrogen-like ones. HSE06 has only the charges that r²SCAN makes stable in or near its gap, at the core or in the crystal. The core's are given only within the window in which the clean core stays neutral, as judged by the clean array's bands and by opening a bond to trap two carriers.", "r²SCAN": {"crystal's_gap": 0.77, "in_the_perfect_crystal": "none found", "window": [0.14, 0.73], "at_the_core": {"+1/0": 0.62}, "binding_eV_with_the_Fermi_level_at_the_window's_ends": [1.44, 1.55]}, "HSE06": {"crystal's_gap": 1.15, "in_the_perfect_crystal": "none found", "window": [0.16, 1.11], "at_the_core": {"+1/0": 0.95}, "binding_eV_with_the_Fermi_level_at_the_window's_ends": [1.6, 1.76]}}, "by_place": {"about": "r²SCAN's binding at each unlike place that it relaxed, with the charge +1 there and in the perfect crystal.", "columns": ["x from the core's middle (Å)", "y", "the clean site's volume (% over the crystal's)", "nearest atoms", "binding (eV)"], "rows": [[0.1, -0.5, 5.3, "10 Si at 2.64–3.21 Å", 1.44], [0.0, 1.0, 3.1, "11 Si at 2.73–3.30 Å", 1.39], [0.5, -1.5, 4.2, "10 Si at 2.54–3.09 Å", 0.6]]}, "structures_in_r²SCAN": {"about": "Of the main states. Atoms are given in Å from the guest, with z along the line, and at the core y normal to {111}. The crystal's nearest neighbours are 2.36 Å apart. An interstitial's clean site is the six nearest atoms of the clean cell. A Löwdin charge depends on its basis, and suits only a comparison of the two places.", "clean_core": {"period_ang": 7.7, "in_7.70_ang_of_line": {"rings_of_3_4_5_or_7_atoms": {"5": 3}, "atoms_without_their_four_usual_neighbours": {}}, "shortest_and_longest_bonds_ang": {"Si–Si": [2.31, 2.46]}, "least_and_greatest_bond_angle_deg": [90, 126]}, "at_the_core": {"ang_from_the_core's_middle": 0.5, "side": "level with its middle", "clean_site's_Voronoi_volume_percent_over_the_crystal's": 5.3, "electron's_potential_energy_at_the_clean_site_over_the_far_atoms'_eV": -0.13, "nearest_atoms": "10 Si at 2.64–3.21 Å", "host_atoms_that_moved_over_0.3_bonds": 0, "Lowdin_charge_e": 0.09, "moment_added_to_the_cell_muB": 0.0, "charge_correction_eV": 0.06, "atoms": ["Ga 0.00 0.00 0.00", "Si 1.92 0.29 1.78", "Si -2.06 0.31 -1.64", "Si -0.08 1.29 -2.63", "Si 1.63 -2.07 1.27", "Si 1.98 0.26 -2.22", "Si -1.86 -2.05 -1.15", "Si -0.66 -2.81 0.88", "Si -0.06 1.28 2.75", "Si -2.12 0.29 2.35", "Si 3.01 1.09 -0.21", "Si -3.16 1.08 0.35", "Si 1.64 -2.08 -2.60", "Si -1.85 -2.04 2.73", "Si -0.05 3.53 -1.91", "Si 2.76 -2.87 -0.66", "Si -0.06 3.53 2.09", "Si -0.64 -2.79 -2.99"]}, "in_the_perfect_crystal": {"nearest_atoms": "10 Si at 2.48–2.79 Å", "host_atoms_that_moved_over_0.3_bonds": 0, "Lowdin_charge_e": -0.04, "moment_added_to_the_cell_muB": 0.0, "charge_correction_eV": 0.06, "atoms": ["Ga 0.00 0.00 0.00", "Si -1.18 0.83 -2.02", "Si -1.17 0.83 2.02", "Si 2.34 0.83 0.00", "Si 0.00 -2.48 0.00", "Si 2.27 -1.60 0.00", "Si 1.13 1.61 -1.96", "Si -1.14 -1.60 -1.96", "Si 1.13 1.61 1.97", "Si -1.14 -1.60 1.96", "Si -2.27 1.61 0.00"]}}, "run_times": ["r²SCAN relaxation of the host alone in the dipole's cell, with a search for lower electronic states, in our DFT code (576 atoms): 293 s on 32 vCPUs (AMD EPYC).", "a search of a defect's sites and shapes, with the learned potential PET-MAD, 2 runs (576 atoms): 298 to 410 s each on 16 vCPUs (AMD EPYC, Intel Xeon).", "r²SCAN relaxation of the defect in the dipole's cell, with a search for lower electronic states, in our DFT code, 8 runs (577 atoms): 27 to 46 s each on one H100.", "r²SCAN relaxation of the defect in the dipole's cell, with a search for lower electronic states, in our DFT code (577 atoms): 1,478 s on 32 vCPUs (Intel Xeon).", "relaxations with a learned potential, and not DFT, 13 runs (577 atoms): 6 to 19 s each on one shared H100.", "HSE06 single point of the defect in the dipole's cell, with a search for lower electronic states, in our DFT code, 2 runs (577 atoms): 49 to 58 s each on one H100.", "HSE06 single point of the host alone in the dipole's cell, with a search for lower electronic states, in our DFT code (576 atoms): 46 s on one H100.", "r²SCAN relaxation of carriers that the clean core traps, in the dipole's cell, with a search for lower electronic states, in our DFT code, 2 runs (576 atoms): 335 to 360 s each on 32 vCPUs (AMD EPYC).", "dielectric-dependent r²SCAN hybrid single point of the defect in the dipole's cell, with a search for lower electronic states, in our DFT code (577 atoms): 62 s on one H100.", "dielectric-dependent r²SCAN hybrid single point of the host alone in the dipole's cell, with a search for lower electronic states, in our DFT code (576 atoms): 57 s on one H200.", "r²SCAN relaxation of the host alone in the perfect supercell, with a search for lower electronic states, in our DFT code (576 atoms): 321 s on 32 vCPUs (AMD EPYC).", "r²SCAN relaxation of the defect in the perfect supercell, with a search for lower electronic states, in our DFT code, 10 runs (577 atoms): 26 to 64 s each on one H100.", "HSE06 single point of the defect in the perfect supercell, with a search for lower electronic states, in our DFT code, 2 runs (577 atoms): 47 to 56 s each on one H100.", "HSE06 single point of the host alone in the perfect supercell, with a search for lower electronic states, in our DFT code (576 atoms): 47 s on one H100.", "dielectric-dependent r²SCAN hybrid single point of the defect in the perfect supercell, with a search for lower electronic states, in our DFT code (577 atoms): 60 s on one H100.", "dielectric-dependent r²SCAN hybrid single point of the host alone in the perfect supercell, with a search for lower electronic states, in our DFT code (576 atoms): 56 s on one H200."]}